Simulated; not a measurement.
{"formula": "LaZnIn2", "space_group": "Cmcm", "property": "Bader charges", "method": {"name": "r²SCAN, with Bader's analysis of the density", "program": "our DFT code", "known_error": "In our tests on over 100 crystals, our DFT code's and VASP's mean charges of an element differed by 0.01 e in the median, and by about 0.3 e at most, in perchlorates, where our DFT code's match a calculation with all the electrons."}, "notes": ["Sites are numbered by element in the order of the structure's list, and are given only where an element's atoms differ by 0.05 e or more.", "A Bader charge is not an oxidation state: in a salt it's usually smaller, and in an alloy it also counts how the atoms share the space.", "Our own script averages the atoms' charges, and gives any maximum of the density on a bond between two like atoms of a non-metal or metalloid to those atoms.", "Electrons between the atoms, as in an electride, count as an atom's unless the density has a maximum there."], "structure": {"cell": {"a": 4.696, "b": 17.526, "c": 9.706}, "sites": [["La", "4a", 0, 0, 0], ["La", "4c", 0, 0.1954, 0.25], ["Zn", "8f", 0, 0.3544, 0.5263], ["In", "4c", 0, 0.3978, 0.25], ["In", "4c", 0, 0.5566, 0.25], ["In", "8f", 0, 0.1929, 0.5948]], "relaxed_in": "r²SCAN", "starting_structure": "a calculated one from the Alexandria database"}, "values": {"mean_charges_e": {"La": 1.39, "Zn": -0.42, "In": -0.48}, "charges_of_unlike_sites_e": {"La1": 1.43, "La2": 1.35, "In1": -0.32, "In2": -0.82, "In3": -0.4}, "mean_basin_volumes_Å3": {"La": 25.1, "Zn": 19.7, "In": 27.5}}, "ground_state": {"method": "r²SCAN", "program": "our DFT code", "energy_above_hull_meV_per_atom": 28, "magnetic_order": "none"}, "run_times": {"this_property": ["Our DFT code, r²SCAN single point with Bader charges (16 atoms, 270 k-points): 31 s on 16 vCPUs (AMD EPYC)."]}}